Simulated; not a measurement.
{"formula": "Sc5IrGa2", "space_group": "I4/mcm", "property": "plasma frequency and Fermi velocity", "method": {"name": "r²SCAN", "program": "The DFT code and BoltzTraP2 26.3.1", "known_error": "In our tests on 28 metals, its plasma frequencies missed the measured ones by 13% in the median and were mostly too high, most of all in the magnets Fe and FeSn, at 1.7 and 2.6 times the measured."}, "notes": ["BoltzTraP2 interpolated the bands from 3520 irreducible k-points. The sums over the Fermi surface are at 300 K, without spin–orbit coupling. The plasma frequency is Drude's, unscreened. All electrons are taken to have one mean free path λ, which isn't calculated. Correlations that make electrons heavier are left out."], "structure": {"cell": {"a": 6.914, "c": 13.486}, "sites": [["Sc", "4c", 0, 0, 0], ["Sc", "16l", 0.1763, 0.6763, 0.1495], ["Ir", "4a", 0, 0, 0.25], ["Ga", "8h", 0.3757, 0.8757, 0]], "relaxed_in": "r²SCAN", "starting_structure": "a calculated one from the Alexandria database"}, "values": {"plasma_frequency_eV": 1.85, "rms_fermi_velocity_1e5_m_per_s": 2.09, "resistivity_times_mean_free_path_1e-16_ohm_m2": 32.2, "lowest_plasma_frequency_eV": 1.62, "highest_plasma_frequency_eV": 1.96, "resistivity_times_mean_free_path_along_best_axis_1e-16_ohm_m2": 28.6, "resistivity_times_mean_free_path_along_worst_axis_1e-16_ohm_m2": 43.3}, "ground_state": {"method": "r²SCAN", "program": "dft", "energy_above_hull_meV_per_atom": 78, "magnetic_order": "none"}, "notes_on_the_results": {"notes": ["The plasma frequency is 1.96 eV in the ab plane and 1.62 along c, with a root mean square of 1.85. On their own k-mesh, these sums have 0.61 states per eV and atom at the Fermi level.", "The resistivity times λ is 28.6 × 10⁻¹⁶ Ω m² in the ab plane and 43.3 along c, with a harmonic mean of 32.2."]}, "run_times": {"this_property": ["r²SCAN single point with band energies, 13 runs (16 atoms, 147 k-points): from 12 s (bands at 30 k-points) to 81 s (bands at 1,173 k-points) on 16 vCPUs, summing to 9.4 min.", "BoltzTraP2, band interpolation and Boltzmann transport, 5 runs (16 atoms, 9 bands): from 3 s (30 irreducible k-points) to 12 s (1,221 irreducible k-points) on 4 vCPUs (Intel Xeon), summing to 26 s.", "BoltzTraP2, band interpolation and Boltzmann transport (16 atoms, 9 bands, 3,520 irreducible k-points): 65 s on 32 vCPUs (AMD EPYC).", "Together these used 3.1 vCPU-hours."]}}